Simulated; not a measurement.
{"formula": "KIn(TeO3)2", "space_group": "Pnma", "property": "electric field gradients and quadrupole couplings", "method": {"name": "r²SCAN", "program": "dft", "known_error": "In our tests on 74 crystals, 83 quadrupole couplings of various elements lay typically 10% from the measured ones, and within 25% four times in five, though small ones can be far off."}, "notes": ["The gradients are for atoms at rest. Vzz is the tensor's principal value of largest size. A coupling is the size of eQVzz/h, for the isotope's tabulated quadrupole moment Q (Stone, IAEA, INDC(NDS)-0833, 2021). A site's number counts its element's sites in the structure's order.", "Spin–orbit coupling is left out, which can move the gradients at and beside In and Te. In our tests it moved some heavy elements' by next to nothing, and Bi's in Bi₂Se₃ by over half.", "The remaining notes are on the crystal's structure and ground state.", "The gap in r²SCAN is typically 20 to 30% too narrow, by our tests."], "caution": "Some of these results are doubtful; see the notes after them.", "structure": {"cell": {"a": 13.387, "b": 5.852, "c": 8.313}, "sites": [["K", "4c", 0.129, 0.25, 0.0024], ["In", "4c", 0.4064, 0.25, 0.7891], ["Te", "4c", 0.1978, 0.25, 0.5122], ["Te", "4c", 0.4255, 0.25, 0.2137], ["O", "4c", 0.3363, 0.25, 0.5531], ["O", "4c", 0.4878, 0.25, 0.012], ["O", "8d", 0.0051, 0.5078, 0.8064], ["O", "8d", 0.2023, 0.005, 0.3676]], "relaxed_in": "r²SCAN", "starting_structure": "a measured one from the Crystallography Open Database"}, "values": {"sites": {"K": {"Vzz_1e21_V_per_m2": 1.78, "asymmetry": 0.07, "isotope": "39K", "quadrupole_coupling_size_MHz": 2.59, "highest_NQR_line_MHz": 1.3}, "In": {"Vzz_1e21_V_per_m2": -1.73, "asymmetry": 0.91, "Vzz_axis": "towards a neighbouring O", "isotope": "115In", "quadrupole_coupling_size_MHz": 32.2, "highest_NQR_line_MHz": 4.99}, "Te1": {"Vzz_1e21_V_per_m2": -41.3, "asymmetry": 0.09}, "Te2": {"Vzz_1e21_V_per_m2": -44.1, "asymmetry": 0.15}, "O1": {"Vzz_1e21_V_per_m2": 10.1, "asymmetry": 0.41, "isotope": "17O", "quadrupole_coupling_size_MHz": 6.23, "highest_NQR_line_MHz": 1.81}, "O2": {"Vzz_1e21_V_per_m2": 10.1, "asymmetry": 0.7, "isotope": "17O", "quadrupole_coupling_size_MHz": 6.27, "highest_NQR_line_MHz": 1.74}, "O3": {"Vzz_1e21_V_per_m2": 11.9, "asymmetry": 0.18, "isotope": "17O", "quadrupole_coupling_size_MHz": 7.38, "highest_NQR_line_MHz": 2.2}, "O4": {"Vzz_1e21_V_per_m2": 11.5, "asymmetry": 0.19, "isotope": "17O", "quadrupole_coupling_size_MHz": 7.1, "highest_NQR_line_MHz": 2.11}}}, "ground_state": {"method": "r²SCAN", "program": "dft", "energy_above_hull_meV_per_atom": 0, "magnetic_order": "none"}, "notes_on_the_results": {"notes": ["By Löwdin's projections, In's p orbital along the axis of Vzz holds 0.41 electrons, and the two across it 0.41 each on average. These counts move charge from anions to cations, so they compare only between sites with like neighbours, and to about 0.03 electron. In our tests an imbalance of under 0.2 electron followed the gradient poorly.", "Where the asymmetry is near 1, Vzz's sign and axis say little."]}, "run_times": {"this_property": ["r²SCAN single point with electric field gradients (40 atoms, 60 k-points): 23 s on 16 vCPUs (AMD EPYC).", "r²SCAN single point (40 atoms, 60 k-points): 28 s on 16 vCPUs (AMD EPYC).", "Together these used 14 vCPU-minutes."]}}